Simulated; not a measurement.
{"material": "ZrO2 with Gd on 6.25% of the cation sites, Ce on 3.12% of the cation sites and compensating vacancies on 1.56% of the O sites, stress-free", "wanted": "its permittivity, stiffness and piezoelectric constants", "series": ["Fluorite oxides with 2 Gd on cation sites, 1 Ce on cation sites and 1 anion vacancy, in a cell of 32 formula units, stress-free: the host changes", "ZrO2 with 2 X on cation sites, 1 Ce on cation sites and 1 anion vacancy, in a cell of 32 formula units, stress-free: the element X changes", "ZrO2 with 2 Gd on cation sites, 1 X on cation sites and 1 anion vacancy, in a cell of 32 formula units, stress-free: the element X changes", "ZrO2 with 2n Gd on cation sites, n Ce on cation sites and n anion vacancies, in a cell of 32 formula units, stress-free: the number n changes"], "method": "Plane-wave PAW DFT in our DFT code, at 0 K, in a neutral periodic cell of 32 formula units, Zr29Gd2CeO63, with a smooth cutoff centred at 570 eV (510 in HSE06). Structures were searched with the learned potential PET-MAD, and relaxed on the forces of r²SCAN+rVV10. The cations are in one fixed quasi-random arrangement. Vacancies and guest anions are on the lowest sites that a search of each stress-free phase found. The search for the tetragonal phase leans against forms in which Hf and Zr lose their eighth bond, so such a form can lie lower. The cell's edges are relaxed and its angles held, but for the monoclinic one. The 4f shell of Gd is held in the core. Values in r²SCAN, PBEsol, LDA and HSE06 are each relaxed again in that functional, on its own lattice. Gaps are between the last filled and the first empty level on four k-points that include Γ, after a search for lower electronic states. Optical permittivities and Born charges are by perturbation theory, on k-points that our DFT code refines. The ions' harmonic response, the stiffness and the Berry phases are by finite differences on the k-point (¼, ¼, ¼), and in HSE06 on those four points.", "definitions": "Permittivities are relative and at fixed strain, stiffnesses are at fixed field, and piezoelectric constants are the proper ones. All are those of one domain, with no part from moving walls, hopping defects or a change of phase. Axes 1, 2 and 3 are x, y and z, which lie along or near each cell's a, b and c. In the polar phase a is the long axis, and c points along the polarisation as counted from the fluorite structure. The tetragonal phase has a cell like the fluorite's, and its fourfold axis is that of its largest shift, which is usually a. d33f is along c, with the plane across it clamped. A mean is a third of the trace. The effective polar frequency is that at which one vibration with all the Born charges' strength would give the ions' part of the permittivity. The shifts are means along axis 3, for a field or a strain along it, and linearity is tested only there. Coordinations are Hoppe's effective ones.", "known_errors": ["Mean errors of r²SCAN+rVV10 against measurements at room temperature, with marks that were set beforehand: monoclinic and polar fluorites' static permittivity, 17% on 4 values (mark 25%); bulk yttria-stabilised zirconia's static permittivity, 21% on 4 values (mark 20%) and 44% on 1 change with doping, which misses; doped tetragonal and cubic films' static permittivity, 41% on 6 values (mark 25%), which misses; yttria-stabilised zirconia's optical permittivity, 9% on 1 value (mark 10%).", "For HfO2 and its alloys alone, the sizes were off by these amounts: static permittivity −31 to +145% (8 values).", "For ZrO2 and its alloys alone, the sizes were off by these amounts: static permittivity −11 to +27% (6 values); optical permittivity +9% (1 value).", "Laboratories differ by up to about half on these permittivities. Stiffnesses, piezoelectric constants, strained films and uncompensated vacancies weren't checked against measurements.", "Against denser k-meshes, in one or two doped cells, the semilocal permittivities, stiffnesses and e33 moved by 0.2% at most, and the shears' e by under 2%, but the one k-point splits tetragonal HfO2's two equal principal values by up to 6%.", "In 16 polar cells VASP, along our DFT code's patterns of shifts, differed on average by 2.9% in the ions' part of ε33, 3.7% in e33 and 0.6% in C33.", "In 3 doped hafnias, the standard deviation between two or three quasi-random arrangements was 0 to 2% in the monoclinic phase's mean static permittivity, 1 to 5% in the polar one's, 18 to 39% in the tetragonal one's and 7 to 43% in e33.", "In 5 doped zirconias, the standard deviation between two or three quasi-random arrangements was 0 to 1% in the monoclinic phase's mean static permittivity, 1 to 10% in the polar one's, 2 to 7% in the tetragonal one's and 3 to 32% in e33."], "phases": {"polar orthorhombic (Pca2₁)": {"mean_static_permittivity": {"r²SCAN+rVV10": 26.3, "r²SCAN": 27.1, "PBEsol": 27.8, "LDA": 26.4, "HSE06": 26.1}, "static_permittivity_11_22_33": {"r²SCAN+rVV10": [22.0, 27.3, 29.7], "r²SCAN": [22.5, 28.4, 30.4], "PBEsol": [23.3, 29.3, 30.7], "LDA": [22.0, 27.4, 29.7], "HSE06": [21.7, 27.3, 29.3]}, "mean_optical_permittivity": {"r²SCAN+rVV10": 5.05, "r²SCAN": 5.03, "PBEsol": 5.51, "LDA": 5.5, "HSE06": 4.65}, "e33_C_per_m2": {"r²SCAN+rVV10": -1.51, "r²SCAN": -1.32, "PBEsol": -1.37, "LDA": -1.56, "HSE06": -1.21}, "e31_C_per_m2": {"r²SCAN+rVV10": -1.17, "r²SCAN": -1.46, "PBEsol": -0.99, "LDA": -0.47, "HSE06": -1.53}, "e32_C_per_m2": {"r²SCAN+rVV10": -1.81, "r²SCAN": -1.76, "PBEsol": -1.65, "LDA": -1.6, "HSE06": -1.63}, "e15_C_per_m2": {"r²SCAN+rVV10": -0.12, "r²SCAN": -0.18, "PBEsol": -0.12, "LDA": 0.0, "HSE06": -0.2}, "e24_C_per_m2": {"r²SCAN+rVV10": 0.74, "r²SCAN": 0.73, "PBEsol": 0.79, "LDA": 0.83, "HSE06": 0.66}, "d33_pm_per_V": {"r²SCAN+rVV10": -2.6, "r²SCAN": -1.8, "PBEsol": -2.5, "LDA": -3.5, "HSE06": -1.4}, "d31_pm_per_V": {"r²SCAN+rVV10": -0.9, "r²SCAN": -2.5, "PBEsol": -0.6, "LDA": 1.7, "HSE06": -3.2}, "d32_pm_per_V": {"r²SCAN+rVV10": -3.7, "r²SCAN": -3.3, "PBEsol": -3.5, "LDA": -3.7, "HSE06": -2.7}, "d15_pm_per_V": {"r²SCAN+rVV10": -1.6, "r²SCAN": -2.6, "PBEsol": -1.6, "LDA": 0.1, "HSE06": -3.0}, "d24_pm_per_V": {"r²SCAN+rVV10": 9.5, "r²SCAN": 9.7, "PBEsol": 11.0, "LDA": 11.0, "HSE06": 8.4}, "d33f_pm_per_V": {"r²SCAN+rVV10": -4.17, "r²SCAN": -3.62, "PBEsol": -3.89, "LDA": -4.23, "HSE06": -3.17}, "C11_C22_C33_GPa": {"r²SCAN+rVV10": [349, 370, 366], "r²SCAN": [328, 369, 368], "PBEsol": [338, 361, 357], "LDA": [370, 381, 373], "HSE06": [324, 384, 383]}, "C23_C13_C12_GPa": {"r²SCAN+rVV10": [125, 115, 142], "r²SCAN": [124, 106, 131], "PBEsol": [125, 116, 141], "LDA": [135, 134, 161], "HSE06": [128, 102, 129]}, "C44_C55_C66_GPa": {"r²SCAN+rVV10": [79, 75, 105], "r²SCAN": [77, 69, 100], "PBEsol": [73, 70, 100], "LDA": [77, 77, 107], "HSE06": [79, 67, 101]}, "Hill_bulk_and_shear_moduli_GPa": {"r²SCAN+rVV10": [205, 96], "r²SCAN": [198, 94], "PBEsol": [202, 91], "LDA": [220, 97], "HSE06": [200, 95]}, "gap_eV": {"r²SCAN+rVV10": 2.07, "r²SCAN": 2.04, "PBEsol": 1.82, "LDA": 1.86, "HSE06": 3.78}, "lattice_constants_A": {"r²SCAN+rVV10": [5.291, 5.094, 5.128], "r²SCAN": [5.306, 5.106, 5.142], "PBEsol": [5.275, 5.084, 5.115], "LDA": [5.228, 5.049, 5.076], "HSE06": [5.289, 5.092, 5.128]}, "what_explains_them_in_r²SCAN+rVV10": {"volume_per_cation_site_A3": 34.55, "density_g_per_cm3": 6.17, "by_element": {"Gd": {"coordination": 6.9, "bond_A": 2.316, "bader_charge_e": 2.21, "mean_born_charge_e": 4.08, "shift_against_O_pm_per_MV_per_cm": 1.28, "shift_against_O_pm_per_percent_of_strain": -1.67}, "Zr": {"coordination": 6.6, "bond_A": 2.144, "bader_charge_e": 2.69, "mean_born_charge_e": 5.36, "shift_against_O_pm_per_MV_per_cm": 1.05, "shift_against_O_pm_per_percent_of_strain": -1.06}, "Ce": {"coordination": 6.5, "bond_A": 2.272, "bader_charge_e": 2.37, "mean_born_charge_e": 5.31, "shift_against_O_pm_per_MV_per_cm": 1.08, "shift_against_O_pm_per_percent_of_strain": -2.18}, "O": {"coordination": 3.4, "bond_A": 2.153, "bader_charge_e": -1.34, "mean_born_charge_e": -2.68}}, "largest_shear_stress_that_the_held_shape_leaves_GPa": 0.9, "anions'_mean_polar_shift_A": 0.258, "vacancies'_and_guest_anions'_sites": [{"what": "anion vacancy", "bonded_sites": ["Ce", "Zr", "Zr"], "nearest_dopant_A": 2.0}], "effective_polar_frequency_per_cm": 290, "ions'_part_of_the_permittivity_33": {"linear": 24.7, "between fields of ±1 MV/cm": 24.7}, "with_the_ions_clamped": {"e33_C_per_m2": 0.59, "C33_GPa": 411}, "ions'_part_of_e33_C_per_m2": {"linear": -2.09, "between strains of ±0.5%": -2.1}}}, "tetragonal (P4₂/nmc)": {"mean_static_permittivity": {"r²SCAN+rVV10": 40.0, "r²SCAN": 45.0, "PBEsol": 43.1, "LDA": 36.0, "HSE06": 44.5}, "static_permittivity's_principal_values": {"r²SCAN+rVV10": [22.7, 45.2, 52.1], "r²SCAN": [22.5, 54.0, 58.6], "PBEsol": [24.7, 48.2, 56.4], "LDA": [25.2, 37.4, 45.4], "HSE06": [22.8, 53.6, 57.2]}, "mean_optical_permittivity": {"r²SCAN+rVV10": 5.11, "r²SCAN": 5.09, "PBEsol": 5.59, "LDA": 5.6, "HSE06": 4.71}, "Hill_bulk_and_shear_moduli_GPa": {"r²SCAN+rVV10": [195, 59]}, "gap_eV": {"r²SCAN+rVV10": 2.55, "r²SCAN": 2.5, "PBEsol": 2.28, "LDA": 2.33, "HSE06": 4.15}, "lattice_constants_A": {"r²SCAN+rVV10": [5.188, 5.118, 5.128], "r²SCAN": [5.213, 5.129, 5.139], "PBEsol": [5.163, 5.104, 5.116], "LDA": [5.105, 5.065, 5.076], "HSE06": [5.187, 5.111, 5.122]}, "share_of_Hf_and_Zr_with_eight_bonds_of_those_that_vacancies_allow": {"r²SCAN+rVV10": 0.99, "r²SCAN": 0.99, "PBEsol": 0.99, "LDA": 0.99, "HSE06": 0.99}, "what_explains_them_in_r²SCAN+rVV10": {"volume_per_cation_site_A3": 34.04, "density_g_per_cm3": 6.263, "by_element": {"Gd": {"coordination": 7.8, "bond_A": 2.345, "bader_charge_e": 2.22, "mean_born_charge_e": 4.08, "shift_against_O_pm_per_MV_per_cm": 0.84}, "Zr": {"coordination": 6.7, "bond_A": 2.156, "bader_charge_e": 2.69, "mean_born_charge_e": 5.43, "shift_against_O_pm_per_MV_per_cm": 1.67}, "Ce": {"coordination": 7.8, "bond_A": 2.318, "bader_charge_e": 2.42, "mean_born_charge_e": 5.36, "shift_against_O_pm_per_MV_per_cm": 0.97}, "O": {"coordination": 3.4, "bond_A": 2.171, "bader_charge_e": -1.35, "mean_born_charge_e": -2.71}}, "largest_shear_stress_that_the_held_shape_leaves_GPa": 0.5, "anions'_mean_tetragonal_shift_along_a_b_c_A": [0.21, 0.03, 0.09], "vacancies'_and_guest_anions'_sites": [{"what": "anion vacancy", "bonded_sites": ["Zr", "Zr", "Zr", "Zr"], "nearest_dopant_A": 4.0}], "effective_polar_frequency_per_cm": 228, "ions'_part_of_the_permittivity_33": {"linear": 40.3, "between fields of ±1 MV/cm": 40.2}}}, "monoclinic (P2₁/c)": {"mean_static_permittivity": {"r²SCAN+rVV10": 20.5, "r²SCAN": 20.9, "PBEsol": 21.3, "LDA": 20.1, "HSE06": 20.1}, "static_permittivity's_principal_values": {"r²SCAN+rVV10": [17.2, 21.4, 22.8], "r²SCAN": [17.6, 21.8, 23.2], "PBEsol": [18.0, 22.2, 23.8], "LDA": [16.9, 20.9, 22.5], "HSE06": [17.3, 20.8, 22.2]}, "mean_optical_permittivity": {"r²SCAN+rVV10": 4.9, "r²SCAN": 4.86, "PBEsol": 5.32, "LDA": 5.32, "HSE06": 4.49}, "Hill_bulk_and_shear_moduli_GPa": {"r²SCAN+rVV10": [163, 87]}, "gap_eV": {"r²SCAN+rVV10": 2.15, "r²SCAN": 2.09, "PBEsol": 1.87, "LDA": 1.92, "HSE06": 3.79}, "lattice_constants_A": {"r²SCAN+rVV10": [5.309, 5.16, 5.254], "r²SCAN": [5.348, 5.185, 5.251], "PBEsol": [5.314, 5.16, 5.234], "LDA": [5.257, 5.116, 5.202], "HSE06": [5.343, 5.182, 5.225]}, "what_explains_them_in_r²SCAN+rVV10": {"angles_deg": [90.0, 90.0, 98.6], "volume_per_cation_site_A3": 35.58, "density_g_per_cm3": 5.992, "by_element": {"Gd": {"coordination": 6.7, "bond_A": 2.299, "bader_charge_e": 2.2, "mean_born_charge_e": 4.02, "shift_against_O_pm_per_MV_per_cm": 0.56}, "Zr": {"coordination": 6.6, "bond_A": 2.142, "bader_charge_e": 2.68, "mean_born_charge_e": 5.29, "shift_against_O_pm_per_MV_per_cm": 0.61}, "Ce": {"coordination": 6.0, "bond_A": 2.25, "bader_charge_e": 2.38, "mean_born_charge_e": 5.47, "shift_against_O_pm_per_MV_per_cm": 0.74}, "O": {"coordination": 3.4, "bond_A": 2.151, "bader_charge_e": -1.34, "mean_born_charge_e": -2.65}}, "largest_shear_stress_that_the_held_shape_leaves_GPa": 0.5, "vacancies'_and_guest_anions'_sites": [{"what": "anion vacancy", "bonded_sites": ["Ce", "Zr", "Zr"], "nearest_dopant_A": 2.1}], "effective_polar_frequency_per_cm": 335, "ions'_part_of_the_permittivity_33": {"linear": 16.4, "between fields of ±1 MV/cm": 16.4}}}}, "changes": {"from": "ZrO2, stress-free", "the polar phase's mean static permittivity": {"r²SCAN+rVV10": 1.3, "r²SCAN": 1.3, "PBEsol": 1.4, "LDA": 1.9, "HSE06": 1.3, "methods_agree_on_the_sign": "yes"}, "the polar phase's e33, in C/m²": {"r²SCAN+rVV10": 0.15, "r²SCAN": 0.16, "PBEsol": 0.19, "LDA": 0.22, "HSE06": 0.2, "methods_agree_on_the_sign": "yes"}, "the polar phase's d33 with its plane clamped, in pm/V": {"r²SCAN+rVV10": 0.26, "r²SCAN": 0.28, "PBEsol": 0.4, "LDA": 0.53, "HSE06": 0.39, "methods_agree_on_the_sign": "yes"}, "the tetragonal phase's mean static permittivity": {"r²SCAN+rVV10": -8.7, "r²SCAN": -11.8, "PBEsol": -8.4, "LDA": -4.2, "HSE06": -7.8, "methods_agree_on_the_sign": "yes"}, "the monoclinic phase's mean static permittivity": {"r²SCAN+rVV10": 0.7, "r²SCAN": 0.8, "PBEsol": 0.7, "LDA": 0.6, "HSE06": 0.9, "methods_agree_on_the_sign": "yes"}}, "r²SCAN+rVV10_structure_of_the_polar_phase": {"cell_A": [[10.581, 0.0, 0.0], [0.0, 10.188, 0.0], [0.0, 0.0, 10.256]], "fractional_positions": {"Gd": "0.9883 0.9950 0.9978; 0.4967 0.4987 0.4992", "Zr": "0.9861 0.9913 0.5017; 0.0184 0.7562 0.7487; 0.0177 0.7560 0.2508; 0.9842 0.4890 0.0024; 0.9907 0.4911 0.4949; 0.0156 0.2579 0.7495; 0.0170 0.2580 0.2512; 0.7633 0.9880 0.7478; 0.7672 0.9914 0.2548; 0.7400 0.7672 0.0170; 0.7361 0.7621 0.5021; 0.7644 0.4880 0.2513; 0.7326 0.2558 0.0013; 0.7383 0.2500 0.4935; 0.4827 0.9921 0.9981; 0.4843 0.9955 0.4964; 0.4950 0.7644 0.7447; 0.5126 0.7592 0.2475; 0.4835 0.4901 0.0059; 0.5124 0.2545 0.7500; 0.5141 0.2564 0.2498; 0.2596 0.9942 0.7496; 0.2643 0.9913 0.2487; 0.2339 0.7541 0.9988; 0.2334 0.7589 0.4993; 0.2687 0.4891 0.7516; 0.2661 0.4900 0.2515; 0.2330 0.2613 0.0041; 0.2379 0.2590 0.5005", "Ce": "0.7622 0.4940 0.7398", "O": "0.8546 0.8469 0.8711; 0.8842 0.8525 0.6252; 0.8670 0.8544 0.3779; 0.8778 0.8496 0.1332; 0.9275 0.5948 0.8247; 0.8305 0.5927 0.5560; 0.9320 0.5879 0.3125; 0.8115 0.5883 0.0635; 0.8689 0.3471 0.8764; 0.8904 0.3558 0.6199; 0.8677 0.3551 0.3737; 0.8834 0.3587 0.1265; 0.9272 0.0892 0.8016; 0.8133 0.0824 0.5656; 0.9321 0.0916 0.3247; 0.8101 0.0961 0.0820; 0.6115 0.8615 0.8757; 0.6276 0.8944 0.6236; 0.6150 0.8867 0.3764; 0.6331 0.8984 0.1274; 0.6104 0.6453 0.6330; 0.6723 0.6478 0.3404; 0.5738 0.6569 0.0743; 0.6105 0.3893 0.8757; 0.6415 0.3724 0.6240; 0.6245 0.3823 0.3673; 0.6331 0.3913 0.1237; 0.6761 0.1458 0.8298; 0.5658 0.1550 0.5721; 0.6768 0.1495 0.3250; 0.5615 0.1587 0.0712; 0.3579 0.8597 0.8727; 0.3816 0.8636 0.6201; 0.3634 0.8553 0.3716; 0.3877 0.8559 0.1203; 0.4415 0.5950 0.8336; 0.3298 0.6116 0.5917; 0.4263 0.5965 0.3112; 0.3168 0.5896 0.0716; 0.3650 0.3574 0.8772; 0.3825 0.3536 0.6297; 0.3658 0.3542 0.3729; 0.3820 0.3546 0.1263; 0.4309 0.0871 0.8196; 0.3162 0.0924 0.5716; 0.4320 0.0890 0.3196; 0.3162 0.0888 0.0690; 0.1185 0.8840 0.8663; 0.1335 0.8930 0.6217; 0.1141 0.8930 0.3742; 0.1411 0.8838 0.1283; 0.1813 0.6511 0.8245; 0.0724 0.6560 0.5740; 0.1784 0.6530 0.3293; 0.0640 0.6589 0.0704; 0.1151 0.3925 0.8754; 0.1386 0.3952 0.6245; 0.1183 0.3906 0.3740; 0.1337 0.4010 0.1256; 0.1775 0.1550 0.8286; 0.0684 0.1589 0.5711; 0.1833 0.1562 0.3231; 0.0723 0.1715 0.0799"}}, "run_times": ["one phase's search with PET-MAD, and its r²SCAN+rVV10 relaxations in our DFT code, 6 runs (95 atoms): 695 to 2,641 s each on 8 vCPUs (AMD EPYC).", "r²SCAN+rVV10 relaxations and responses to fields and strains, for 3 phases, in our DFT code (95 atoms): 3,876 s on 16 vCPUs (AMD EPYC).", "the phases relaxed again in r²SCAN, in our DFT code, with steps from PET-MAD (95 atoms): 209 s on 8 vCPUs (AMD EPYC).", "r²SCAN relaxations and responses to fields and strains, for 3 phases, in our DFT code (95 atoms): 2,001 s on 16 vCPUs (Intel Xeon).", "the phases relaxed again in PBEsol, in our DFT code, with steps from PET-MAD (95 atoms): 198 s on 8 vCPUs (AMD EPYC).", "PBEsol relaxations and responses to fields and strains, for 3 phases, in our DFT code (95 atoms): 1,761 s on 16 vCPUs (AMD EPYC).", "the phases relaxed again in LDA, in our DFT code, with steps from PET-MAD (95 atoms): 171 s on 8 vCPUs (AMD EPYC).", "LDA relaxations and responses to fields and strains, for 3 phases, in our DFT code (95 atoms): 1,562 s on 16 vCPUs (AMD EPYC).", "HSE06 relaxations and responses to fields and strains, for 3 phases, in our DFT code (95 atoms): 411 s on one H200."]}